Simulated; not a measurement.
{"formula": "Ti2SnC", "space_group": "P6_3/mmc", "property": "the elastic constants, and the bulk, shear and Young's moduli", "method": {"name": "small strains, starting from the crystal as relaxed in vdW-DF3-opt2", "program": "VASP 6.6.1", "run_in": "vdW-DF3-opt2", "as_run": ["VASP strained the relaxed crystal, in vdW-DF3-opt2."], "in_general": "The cell is strained slightly along each independent direction, its atoms are relaxed, and the elastic constants are read from the stresses, in the ground state's own method and magnetic order. The moduli are Hill's means for a dense polycrystal at 0 K. They say how a perfect crystal gives at first, and nothing of when it yields or breaks. Our DFT code, VASP or ABINIT gives the forces and stresses, and our own scripts fit the constants to them. Outside our DFT code they also relax the atoms, and they correct VASP's stress for its cutoff."}, "notes": ["VASP strained the relaxed crystal, in vdW-DF3-opt2."], "structure": {"cell": {"a": 3.158, "c": 13.666}, "sites": [["Ti", "4f", "1/3", "2/3", 0.5811], ["Sn", "2c", "1/3", "2/3", 0.25], ["C", "2a", 0, 0, 0]], "relaxed_in": "vdW-DF3-opt2", "starting_structure": "a calculated one from the Materials Project"}, "values": {"bulk_modulus_in_GPa": 143, "shear_modulus_in_GPa": 97, "Young's_modulus_in_GPa": 238}, "notes_on_the_results": {"notes": ["Elastic constants in GPa (atoms relaxed under strains of about 2%, x along a and y in the plane of a and b): C₁₁ = 271, C₁₂ = 85.8, C₁₃ = 76.6, C₃₃ = 271, C₄₄ = 101.", "A polycrystal, by Hill's mean: bulk modulus 143 GPa, shear modulus 97.1 GPa, Young's modulus 238 GPa, Poisson's ratio 0.22."]}, "run_times": {"this_calculation": ["The learned potential PET-OMat, finite-difference Hessian to precondition DFT's relaxation, 4 runs (8 atoms): 9 to 10 s each on 4 vCPUs (AMD EPYC), summing to 38 s.", "VASP, vdW-DF3-opt2 relaxation in a fixed cell for the elastic constants, 4 runs (8 atoms, 2,205 k-points): from 5.4 min (2 steps) to 31 min (3 steps) on 16 vCPUs, summing to 74 min.", "Together these used 20 vCPU-hours."]}}